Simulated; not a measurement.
{"formula": "Ca2CoCu3Ge4", "space_group": "P-4m2", "property": "magnetic ground state among collinear orders", "method": {"name": "r²SCAN", "program": "dft", "known_error": "On metals of V to Ni other than oxides and halides in our tests, it told rightly whether a magnet has a net moment or is an antiferromagnet in 82 of 96, made strong magnets' net moments 14% too large on average, and gave moments to 13 of 22 that have no magnetic order. Its competing phases and elements may have used any of our builds. Put on one zero, their energies agreed within 0.13 meV per atom in nine of ten, but about one magnetic run in fifty ended in another state."}, "notes": ["The moments are spins alone, and a site's is that within a sphere whose radius is about 0.4 of its atom's shortest bond.", "r²SCAN puts the magnetic metals Cr, Fe and Co too low in energy beside many of their compounds, so one that has been made can seem unstable, most of all where that element is among its competing phases.", "Plain r²SCAN's moments in the antiferromagnetic metals that we tested were about right where the measured ones are large, but 1 to 2 μB too high where those are about 2 μB or less. Plain r²SCAN also gives moments, small or large, to many metals that have no magnetic order."], "caution": "Some of these results are doubtful; see the notes after them.", "structure": {"cell": {"a": 4.096, "c": 10.194}, "sites": [["Ca", "2g", 0, 0.5, 0.2448], ["Co", "1a", 0, 0, 0], ["Cu", "1b", 0.5, 0.5, 0], ["Cu", "2g", 0, 0.5, 0.6361], ["Ge", "1c", 0.5, 0.5, 0.5], ["Ge", "1d", 0, 0, 0.5], ["Ge", "2g", 0, 0.5, 0.8728]], "relaxed_in": "r²SCAN", "starting_structure": "a calculated one from the Alexandria database"}, "values": {"magnetic_order": "antiferromagnetic", "kind_of_order_is_decided_in_this_method": true, "net_moment_μB_per_formula_unit": 0.0, "site_moments_μB": {"Co": [1.69, -1.69]}, "list_of_orders": [{"order": "spins opposed in all of the Co–Co pairs at 4.10 Å and half at 10.15 Å", "energy_meV_per_magnetic_atom": -53}, {"order": "the ground state's order (spins opposed in all of the Co–Co pairs at 4.10 Å and all at 10.15 Å)", "energy_meV_per_magnetic_atom": -50}, {"order": "spins opposed in all of the Co–Co pairs at 4.10 Å and none at 10.15 Å", "energy_meV_per_magnetic_atom": -48}, {"order": "parallel spins", "energy_meV_per_magnetic_atom": 0}]}, "ground_state": {"method": "r²SCAN", "program": "dft", "energy_above_hull_meV_per_atom": 50}, "notes_on_the_results": {"notes": ["By their coarse meshes of k-points, the list's energies can be several meV off.", "Spins are opposed in all of the Co–Co pairs at 4.10 Å and in none at 5.79 Å. The spins form alternating (111) layers, 2.8 Å apart.", "This is the lowest state found from eight collinear starts. The list's distances and energies, per Co, are from rougher runs with fewer k-points, on the structure relaxed from parallel spins. With the two compared states relaxed and with the full k-points, this state lies 61 meV per Co below parallel spins. The order that is lowest in the list ends 3.6 meV per Co above this one. The list leaves out further states, from +16.5 up."]}}